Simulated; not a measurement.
{"material": "Zr on GaSb(001)", "family": "semiconductors under one contact", "design": {"semiconductor": "GaSb", "face": "(001)", "contact": "Zr"}, "name": "Zr on GaSb(001)", "semiconductor": "GaSb", "semiconductor_face": "(001)", "contact": "Zr", "contact_structure": "hcp", "contact_space_group": "P6_3/mmc", "spin": "none, so any magnetic order is left out", "terminating_element": null, "segregated_element": null, "method": "Periodic cells of alternating semiconductor and contact, each with two interfaces and its own orientation of the contact, which takes the strain. The learned potential PET-MAD chose each cell's endings and arrangement. Our DFT code then relaxed all but the semiconductor's middle in r²SCAN (PAW, 480 eV). A barrier joins r²SCAN's Fermi level to the bulk's HSE06 band edges through the electrostatic potential in that middle, with spin–orbit coupling in the valence edge. It and the interface energy are means of the cell's two interfaces. The interface energy is against the bulk semiconductor and the strained contact, whose strain energy is the learned potential's, at the chemical potentials given, which are in the middle of any range that is left free, and against the pure element for any added atoms. That with no reservoir has each cell at the potentials that favour it least, of those that the two crystals allow. A relaxation has settled once its forces are under 0.12 eV/Å and the next step promises under 0.03 eV, or once they are under 0.35 eV/Å and two steps have gained under 0.03 eV.", "check_against_measurements": {"summary": "The calculated electron barriers were compared with 84 published values, for cleanly laid metals and a few silicides on 16 semiconductors, and their difference between two semiconductors under one contact was 0.42 eV off (root mean square), or 0.38 eV without two partly finished cases. Diamond, SiC, GaN and ZnO were then set aside, as their barriers had been 0.6 to 1.2 eV off in separate checks of changing the contact, and on the other eleven it was 0.30 eV off, against 0.58 eV for predicting none, with barriers that were 0.16 eV too low on average, and nearly 0.4 eV on ZnS, ZnTe and CdTe. The difference between two contacts on one III–V crystal was worse than predicting none, and so was that between two nitrides or other such compounds on Si or Ge. On Ge, counting a later comparison, six of the seven contacts that were calculated under 0.35 eV measure 0.49 to 0.60. The ordered alloys, InAs, GaSb, AlSb, AlP, BP, BAs, BeTe, CdSe, the polar faces of CdS, compound contacts on any of these but Si and Ge, hole barriers, interface energies and the effect of changing the face are unchecked.", "properties": {"electron barrier": {"bar": "missed, with an error in a change of 0.42 eV, against a bar of 0.40 and 1.50 for predicting no change, once two partly finished cases are counted", "least_change_taken_as_resolved": "0.45 eV"}}, "failed": {"a barrier's change between two contacts on one III–V crystal": "an error in a change of 0.22 eV, against a bar of 0.40 and 0.17 for predicting no change", "a barrier's change between two nitrides or other such compounds on Si or Ge": "an error in a change of 0.36 eV, against a bar of 0.40 and 0.26 for predicting no change"}}, "notes": ["every interface is clean and at 0 K; the search lets the outer 3 to 4 Å of each crystal mix, which for a reactive metal can take up most or all of the contact, as that may be only 11 Å thick", "the search is short and can miss the lowest arrangement, and the barriers have no image lowering or band bending", "the k-mesh is shifted to leave out the zone's centre, so states at a band's very edge aren't sampled; a negative barrier means that the Fermi level lies in the band, and its size is rough", "VASP supplied the band edges' small steps from the k-mesh to the true extrema, and the spin–orbit shift"], "caution": "Some of these results are doubtful; see the notes after them.", "electron_barrier_eV": 0.32, "hole_barrier_eV": 0.22, "hse06_band_gap_eV": 0.54, "interface_energy_J_per_m2": -0.78, "interface_energy_with_no_reservoir_J_per_m2": -0.71, "values_are": "means over the cells", "cells_without_a_result": 0, "barrier_standard_error_eV": 0.07, "barrier_standard_error_is": "from the 0.14 eV by which such a contact's cells usually scatter", "chemical_potentials_against_the_elements_eV": {"Ga": -0.23, "Sb": -0.23, "Zr": 0.0}, "cells": [{"contact_face": "(10-10)", "contact_strains_percent": [-0.4, -6.0], "area_angstrom2": 94.0, "formula": "Ga35Sb41Zr56", "electron_barrier_eV": 0.38, "hole_barrier_eV": 0.16, "interface_energy_J_per_m2": -0.94, "depth_of_the_deepest_atom_whose_bonding_differs_from_the_bulks_angstrom": 4.6, "k_mesh": [4, 4, 1], "largest_force_eV_per_angstrom": 0.042, "relaxation_settled": true, "thickest_mixed_layer_angstrom": 4.1, "contact_atoms": 56, "contact_atoms_over_3.6_angstrom_from_the_semiconductors": 20, "structure_from_the_learned_potential": {"lattice_angstrom": [[4.336, 8.672, 0.0], [-8.672, 4.336, 0.0], [2.687, -3.563, 36.371]], "species": ["Zr", "Zr", "Zr", "Zr", "Zr", "Zr", "Zr", "Zr", "Zr", "Zr", "Zr", "Zr", "Sb", "Sb", "Sb", "Zr", "Zr", "Zr", "Sb", "Sb", "Zr", "Zr", "Sb", "Zr", "Zr", "Ga", "Ga", "Ga", "Ga", "Ga", "Sb", "Sb", "Sb", "Sb", "Sb", "Ga", "Ga", "Ga", "Ga", "Ga", "Sb", "Sb", "Sb", "Sb", "Sb", "Ga", "Ga", "Ga", "Ga", "Ga", "Sb", "Sb", "Sb", "Sb", "Sb", "Ga", "Ga", "Ga", "Ga", "Ga", "Sb", "Sb", "Sb", "Sb", "Sb", "Ga", "Ga", "Ga", "Ga", "Ga", "Sb", "Sb", "Sb", "Sb", "Sb", "Ga", "Ga", "Ga", "Ga", "Ga", "Sb", "Sb", "Sb", "Sb", "Sb", "Zr", "Ga", "Ga", "Ga", "Zr", "Zr", "Zr", "Ga", "Sb", "Sb", "Sb", "Zr", "Zr", "Zr", "Sb", "Sb", "Ga", "Zr", "Zr", "Zr", "Zr", "Zr", "Zr", "Zr", "Zr", "Zr", "Zr", "Zr", "Zr", "Zr", "Zr", "Zr", "Zr", "Zr", "Zr", "Zr", "Zr", "Zr", "Zr", "Zr", "Zr", "Zr", "Zr", "Zr", "Zr", "Zr", "Zr"], "cartesian_positions_angstrom": [[1.958, 6.76, -14.805], [-5.543, 3.432, -14.724], [-1.065, 0.937, -14.614], [0.364, 3.894, -14.34], [-2.632, 8.762, -14.316], [-4.045, 5.914, -14.494], [-1.43, 6.076, -12.882], [-7.152, 5.701, -13.046], [-2.763, 3.153, -12.971], [-5.226, 8.106, -12.766], [0.7, 8.469, -12.706], [-4.208, 11.297, -12.554], [-1.197, 10.473, -12.454], [1.548, 5.815, -12.147], [-1.166, 0.986, -11.623], [0.045, 3.594, -11.108], [-5.056, 4.51, -11.427], [-2.624, 8.28, -10.859], [-2.404, 5.028, -10.274], [-6.069, 6.906, -10.198], [0.525, 10.329, -9.997], [0.007, 6.714, -9.853], [-2.546, 11.091, -9.922], [-5.399, 9.853, -9.775], [-8.145, 4.803, -9.3], [2.272, 8.147, -9.472], [0.328, 4.333, -8.382], [-4.684, 4.42, -8.574], [-1.129, 8.69, -8.278], [-3.635, 8.575, -8.074], [0.004, 10.845, -6.989], [-4.323, 6.402, -6.795], [-4.381, 11.081, -7.028], [0.027, 2.135, -6.938], [-0.023, 6.565, -6.866], [2.168, 6.504, -5.366], [-2.168, 2.168, -5.366], [-2.168, 6.504, -5.366], [-2.168, 10.84, -5.366], [-6.504, 6.504, -5.366], [2.168, 8.672, -3.833], [-2.168, 4.336, -3.833], [-2.168, 8.672, -3.833], [-6.504, 4.336, -3.833], [-6.504, 8.672, -3.833], [-4.336, 8.672, -2.3], [0.0, 0.0, -2.3], [0.0, 4.336, -2.3], [0.0, 8.672, -2.3], [-4.336, 4.336, -2.3], [-4.336, 10.84, -0.766], [0.0, 2.168, -0.766], [0.0, 6.504, -0.766], [0.0, 10.84, -0.766], [-4.336, 6.504, -0.766], [-2.168, 6.504, 0.766], [-2.168, 10.84, 0.766], [-6.504, 6.504, 0.766], [2.168, 6.504, 0.766], [-2.168, 2.168, 0.766], [-2.168, 8.672, 2.3], [-6.504, 4.336, 2.3], [-6.504, 8.672, 2.3], [2.168, 8.672, 2.3], [-2.168, 4.336, 2.3], [0.0, 4.336, 3.833], [0.0, 8.672, 3.833], [-4.336, 4.336, 3.833], [-4.336, 8.672, 3.833], [0.0, 0.0, 3.833], [0.0, 6.504, 5.366], [0.0, 10.84, 5.366], [-4.336, 6.504, 5.366], [-4.336, 10.84, 5.366], [0.0, 2.168, 5.366], [-6.541, 6.393, 6.893], [2.187, 6.517, 6.953], [-2.192, 2.18, 6.965], [-2.161, 6.592, 6.823], [-2.13, 10.87, 6.946], [-6.925, 4.325, 8.513], [-1.8, 8.619, 8.437], [-6.462, 8.562, 8.462], [2.268, 8.667, 8.516], [-2.114, 4.539, 8.525], [0.332, 6.425, 9.59], [-4.826, 5.224, 9.748], [-3.948, 8.26, 9.876], [-0.499, 3.61, 10.584], [2.023, 9.227, 11.284], [-2.707, 5.836, 11.325], [-6.225, 7.799, 11.317], [0.453, 1.321, 11.387], [-3.95, 2.935, 11.399], [2.752, 6.365, 11.61], [-0.73, 8.026, 11.774], [-3.194, 9.652, 12.474], [-5.868, 4.578, 12.58], [0.062, 5.128, 12.87], [-4.368, 7.134, 13.483], [-1.282, 2.446, 13.481], [1.337, 7.774, 13.752], [-4.502, 12.487, 13.726], [-0.252, 10.149, 13.982], [-3.26, 4.395, 14.295], [-5.99, 9.503, 14.377], [-7.233, 6.565, 14.405], [-1.588, 7.118, 14.46], [-6.281, 3.587, 15.64], [-3.3, 9.299, 15.707], [-0.501, 4.155, 15.979], [-1.974, 1.167, 15.998], [-4.802, 6.318, 16.234], [0.888, 6.932, 16.267], [-3.426, 3.691, 17.305], [-7.763, 5.892, 17.398], [-0.585, 9.548, 17.094], [-4.812, 11.657, 17.038], [-1.948, 6.585, 17.431], [-6.287, 8.817, 17.391], [-1.278, 2.565, 18.891], [-5.59, 4.78, 18.943], [1.691, 8.386, 18.785], [-2.765, 10.536, 18.752], [0.187, 5.396, 19.054], [-4.13, 7.717, 18.82], [-4.26, 2.269, 20.141], [-8.409, 4.361, 20.305], [-1.196, 7.977, 20.308], [-5.61, 10.233, 20.46], [-2.702, 5.01, 20.396], [-7.004, 7.286, 20.383]]}, "structure_relaxed_in_r2scan": {"lattice_angstrom": [[4.336, 8.672, 0.0], [-8.672, 4.336, 0.0], [2.641, -3.613, 36.349]], "species": ["Zr", "Zr", "Zr", "Zr", "Zr", "Zr", "Zr", "Zr", "Zr", "Zr", "Zr", "Zr", "Sb", "Sb", "Sb", "Zr", "Zr", "Zr", "Sb", "Sb", "Zr", "Zr", "Sb", "Zr", "Zr", "Ga", "Ga", "Ga", "Ga", "Ga", "Sb", "Sb", "Sb", "Sb", "Sb", "Ga", "Ga", "Ga", "Ga", "Ga", "Sb", "Sb", "Sb", "Sb", "Sb", "Ga", "Ga", "Ga", "Ga", "Ga", "Sb", "Sb", "Sb", "Sb", "Sb", "Ga", "Ga", "Ga", "Ga", "Ga", "Sb", "Sb", "Sb", "Sb", "Sb", "Ga", "Ga", "Ga", "Ga", "Ga", "Sb", "Sb", "Sb", "Sb", "Sb", "Ga", "Ga", "Ga", "Ga", "Ga", "Sb", "Sb", "Sb", "Sb", "Sb", "Zr", "Ga", "Ga", "Ga", "Zr", "Zr", "Zr", "Ga", "Sb", "Sb", "Sb", "Zr", "Zr", "Zr", "Sb", "Sb", "Ga", "Zr", "Zr", "Zr", "Zr", "Zr", "Zr", "Zr", "Zr", "Zr", "Zr", "Zr", "Zr", "Zr", "Zr", "Zr", "Zr", "Zr", "Zr", "Zr", "Zr", "Zr", "Zr", "Zr", "Zr", "Zr", "Zr", "Zr", "Zr", "Zr", "Zr"], "cartesian_positions_angstrom": [[2.007, 6.824, -14.833], [-5.487, 3.443, -14.674], [-1.0, 1.03, -14.618], [0.394, 3.912, -14.374], [-2.629, 8.771, -14.327], [-3.992, 5.961, -14.495], [-1.376, 6.068, -12.889], [-7.126, 5.667, -13.049], [-2.791, 3.154, -12.952], [-5.292, 8.143, -12.841], [0.7, 8.523, -12.785], [-4.22, 11.323, -12.555], [-1.244, 10.446, -12.41], [1.554, 5.879, -12.157], [-1.171, 1.024, -11.641], [0.093, 3.632, -11.145], [-5.087, 4.505, -11.405], [-2.719, 8.237, -10.839], [-2.392, 4.975, -10.329], [-6.026, 6.947, -10.213], [0.526, 10.392, -9.999], [-0.032, 6.72, -9.878], [-2.568, 11.057, -9.909], [-5.426, 9.858, -9.808], [-8.158, 4.801, -9.347], [2.232, 8.172, -9.507], [0.263, 4.35, -8.381], [-4.612, 4.421, -8.575], [-1.117, 8.722, -8.31], [-3.691, 8.571, -8.069], [0.003, 10.833, -6.973], [-4.318, 6.384, -6.792], [-4.39, 11.078, -7.023], [0.018, 2.14, -6.961], [-0.028, 6.581, -6.872], [2.168, 6.504, -5.366], [-2.168, 2.168, -5.366], [-2.168, 6.504, -5.366], [-2.168, 10.84, -5.366], [-6.504, 6.504, -5.366], [2.168, 8.672, -3.833], [-2.168, 4.336, -3.833], [-2.168, 8.672, -3.833], [-6.504, 4.336, -3.833], [-6.504, 8.672, -3.833], [-4.336, 8.672, -2.3], [0.0, 0.0, -2.3], [0.0, 4.336, -2.3], [0.0, 8.672, -2.3], [-4.336, 4.336, -2.3], [-4.336, 10.84, -0.766], [0.0, 2.168, -0.766], [0.0, 6.504, -0.766], [0.0, 10.84, -0.766], [-4.336, 6.504, -0.766], [-2.168, 6.504, 0.766], [-2.168, 10.84, 0.766], [-6.504, 6.504, 0.766], [2.168, 6.504, 0.766], [-2.168, 2.168, 0.766], [-2.168, 8.672, 2.3], [-6.504, 4.336, 2.3], [-6.504, 8.672, 2.3], [2.168, 8.672, 2.3], [-2.168, 4.336, 2.3], [0.0, 4.336, 3.833], [0.0, 8.672, 3.833], [-4.336, 4.336, 3.833], [-4.336, 8.672, 3.833], [0.0, 0.0, 3.833], [0.0, 6.504, 5.366], [0.0, 10.84, 5.366], [-4.336, 6.504, 5.366], [-4.336, 10.84, 5.366], [0.0, 2.168, 5.366], [-6.541, 6.408, 6.9], [2.195, 6.518, 6.927], [-2.191, 2.186, 6.981], [-2.165, 6.62, 6.815], [-2.137, 10.869, 6.939], [-6.898, 4.325, 8.52], [-1.808, 8.642, 8.428], [-6.442, 8.598, 8.437], [2.18, 8.641, 8.536], [-2.069, 4.561, 8.512], [0.274, 6.338, 9.643], [-4.749, 5.18, 9.667], [-3.992, 8.248, 9.808], [-0.563, 3.525, 10.731], [2.033, 9.192, 11.307], [-2.718, 5.856, 11.316], [-6.243, 7.783, 11.323], [0.451, 1.212, 11.376], [-3.865, 2.961, 11.389], [2.772, 6.342, 11.584], [-0.754, 8.021, 11.757], [-3.269, 9.519, 12.483], [-5.851, 4.537, 12.551], [0.079, 5.16, 12.893], [-4.383, 7.057, 13.457], [-1.223, 2.448, 13.483], [1.327, 7.777, 13.784], [-4.501, 12.416, 13.72], [-0.294, 10.136, 13.93], [-3.284, 4.327, 14.288], [-5.988, 9.436, 14.336], [-7.203, 6.511, 14.367], [-1.616, 7.061, 14.451], [-6.306, 3.52, 15.67], [-3.336, 9.232, 15.712], [-0.478, 4.158, 15.952], [-1.956, 1.154, 15.97], [-4.805, 6.245, 16.252], [0.909, 6.879, 16.273], [-3.416, 3.626, 17.242], [-7.796, 5.832, 17.288], [-0.581, 9.498, 16.995], [-4.816, 11.586, 17.09], [-1.953, 6.58, 17.401], [-6.304, 8.717, 17.34], [-1.222, 2.639, 18.956], [-5.571, 4.824, 18.969], [1.684, 8.471, 18.771], [-2.669, 10.562, 18.794], [0.222, 5.471, 19.087], [-4.075, 7.794, 18.782], [-4.193, 2.303, 20.161], [-8.423, 4.388, 20.307], [-1.156, 8.036, 20.289], [-5.59, 10.266, 20.328], [-2.676, 5.063, 20.348], [-6.978, 7.312, 20.367]]}}, {"contact_face": "(0001)", "contact_strains_percent": [5.1, -1.9], "area_angstrom2": 112.8, "formula": "Ga47Sb48Zr73", "electron_barrier_eV": 0.13, "hole_barrier_eV": 0.4, "interface_energy_J_per_m2": -0.72, "rough_electron_barriers_at_the_semiconductors_upper_and_lower_faces_from_the_field_in_its_middle_eV": [0.29, -0.02], "depth_of_the_deepest_atom_whose_bonding_differs_from_the_bulks_angstrom": 4.4, "k_mesh": [4, 2, 1], "largest_force_eV_per_angstrom": 0.109, "relaxation_settled": true, "thickest_mixed_layer_angstrom": 3.1, "contact_atoms": 73, "contact_atoms_over_3.6_angstrom_from_the_semiconductors": 29, "structure_from_the_learned_potential": {"lattice_angstrom": [[4.336, 8.672, 0.0], [-8.672, 8.672, 0.0], [-3.62, 4.648, 38.202]], "species": ["Zr", "Zr", "Zr", "Zr", "Zr", "Zr", "Zr", "Zr", "Zr", "Zr", "Zr", "Zr", "Sb", "Ga", "Ga", "Zr", "Zr", "Zr", "Zr", "Zr", "Zr", "Zr", "Zr", "Zr", "Ga", "Ga", "Ga", "Zr", "Sb", "Zr", "Zr", "Sb", "Sb", "Zr", "Sb", "Sb", "Ga", "Ga", "Ga", "Ga", "Ga", "Ga", "Sb", "Sb", "Sb", "Sb", "Sb", "Sb", "Ga", "Ga", "Ga", "Ga", "Ga", "Ga", "Sb", "Sb", "Sb", "Sb", "Sb", "Sb", "Ga", "Ga", "Ga", "Ga", "Ga", "Ga", "Sb", "Sb", "Sb", "Sb", "Sb", "Sb", "Ga", "Ga", "Ga", "Ga", "Ga", "Ga", "Sb", "Sb", "Sb", "Sb", "Sb", "Sb", "Ga", "Ga", "Ga", "Ga", "Ga", "Ga", "Sb", "Sb", "Sb", "Sb", "Sb", "Sb", "Ga", "Ga", "Ga", "Ga", "Ga", "Ga", "Sb", "Sb", "Sb", "Sb", "Sb", "Sb", "Ga", "Ga", "Ga", "Zr", "Sb", "Zr", "Zr", "Zr", "Ga", "Zr", "Sb", "Ga", "Zr", "Zr", "Zr", "Zr", "Zr", "Zr", "Zr", "Sb", "Sb", "Sb", "Ga", "Sb", "Zr", "Zr", "Zr", "Zr", "Zr", "Zr", "Zr", "Zr", "Zr", "Zr", "Zr", "Zr", "Zr", "Zr", "Zr", "Zr", "Zr", "Zr", "Zr", "Zr", "Zr", "Zr", "Zr", "Zr", "Zr", "Zr", "Zr", "Zr", "Zr", "Zr", "Zr", "Zr", "Zr", "Zr", "Zr", "Zr"], "cartesian_positions_angstrom": [[0.419, 8.601, -15.558], [-4.272, 5.255, -15.394], [1.936, 11.385, -15.267], [-1.307, 11.149, -15.239], [-2.852, 8.298, -15.249], [-1.137, 5.717, -15.261], [-6.091, 8.124, -15.168], [1.831, 4.76, -15.264], [-3.374, 14.012, -15.078], [3.438, 7.649, -15.145], [-4.693, 10.98, -15.042], [0.524, 1.867, -15.127], [0.862, 6.863, -13.291], [-5.523, 6.065, -13.105], [-2.82, 6.365, -13.027], [2.618, 9.443, -12.906], [-2.687, 12.279, -12.778], [-0.316, 4.059, -12.774], [-4.383, 8.736, -12.579], [-1.019, 9.22, -12.719], [0.707, 12.203, -12.57], [-6.539, 10.914, -12.483], [-7.672, 7.725, -12.468], [-5.423, 14.102, -12.446], [1.054, 9.891, -10.708], [2.963, 7.849, -10.595], [-1.248, 11.539, -10.545], [-4.664, 6.039, -10.456], [-3.17, 14.042, -10.444], [0.28, 6.956, -10.419], [-0.377, 1.93, -10.31], [-1.901, 4.759, -10.334], [-2.497, 8.282, -10.253], [-4.094, 11.114, -10.218], [1.769, 4.182, -10.211], [-6.274, 8.956, -10.135], [-0.011, 12.697, -8.664], [0.043, 8.914, -8.581], [-4.378, 17.183, -8.54], [-4.74, 13.146, -8.433], [-4.27, 8.731, -8.308], [-0.199, 4.257, -8.325], [-0.022, 2.039, -6.912], [0.02, 6.534, -6.992], [0.014, 10.838, -6.834], [-4.374, 6.441, -7.01], [-4.306, 10.95, -6.892], [-4.355, 15.189, -6.86], [-2.168, 15.176, -5.366], [-6.504, 10.84, -5.366], [2.168, 6.504, -5.366], [2.168, 10.84, -5.366], [-2.168, 6.504, -5.366], [-2.168, 10.84, -5.366], [-6.504, 8.672, -3.833], [-6.504, 13.008, -3.833], [2.168, 8.672, -3.833], [-2.168, 4.336, -3.833], [-2.168, 8.672, -3.833], [-2.168, 13.008, -3.833], [0.0, 13.008, -2.3], [-4.336, 8.672, -2.3], [-4.336, 13.008, -2.3], [4.336, 8.672, -2.3], [0.0, 4.336, -2.3], [0.0, 8.672, -2.3], [-4.336, 6.504, -0.766], [-4.336, 10.84, -0.766], [-4.336, 15.176, -0.766], [0.0, 2.168, -0.766], [0.0, 6.504, -0.766], [0.0, 10.84, -0.766], [2.168, 10.84, 0.766], [-2.168, 6.504, 0.766], [-2.168, 10.84, 0.766], [-2.168, 15.176, 0.766], [-6.504, 10.84, 0.766], [2.168, 6.504, 0.766], [-2.168, 4.336, 2.3], [-2.168, 8.672, 2.3], [-2.168, 13.008, 2.3], [-6.504, 8.672, 2.3], [-6.504, 13.008, 2.3], [2.168, 8.672, 2.3], [4.336, 8.672, 3.833], [0.0, 4.336, 3.833], [0.0, 8.672, 3.833], [0.0, 13.008, 3.833], [-4.336, 8.672, 3.833], [-4.336, 13.008, 3.833], [0.0, 2.168, 5.366], [0.0, 6.504, 5.366], [0.0, 10.84, 5.366], [-4.336, 6.504, 5.366], [-4.336, 10.84, 5.366], [-4.336, 15.176, 5.366], [-2.19, 15.188, 6.778], [-6.512, 10.911, 6.852], [2.201, 6.501, 7.091], [2.15, 10.9, 6.909], [-2.145, 6.606, 6.956], [-2.155, 10.816, 6.875], [-2.101, 13.094, 8.344], [-6.518, 8.666, 8.253], [1.418, 8.804, 8.475], [-1.603, 8.816, 8.539], [-2.186, 4.338, 8.56], [-5.936, 12.708, 8.717], [0.139, 3.912, 9.823], [-3.997, 17.496, 10.165], [-0.122, 13.081, 10.256], [-3.472, 11.496, 10.386], [-4.016, 8.521, 10.394], [1.94, 6.606, 10.332], [-6.352, 6.656, 10.372], [-1.817, 1.89, 10.643], [-0.544, 10.543, 10.826], [-6.498, 12.365, 11.601], [-1.08, 7.212, 11.437], [-4.115, 13.98, 11.619], [-4.792, 16.571, 12.562], [-3.759, 6.388, 12.608], [-5.8, 9.082, 12.592], [-0.73, 4.599, 12.48], [-1.594, 12.537, 12.807], [0.858, 8.974, 12.719], [-2.356, 9.402, 12.89], [0.515, 1.969, 13.219], [-3.12, 3.213, 13.024], [-4.28, 11.532, 13.253], [-2.357, 15.224, 13.236], [1.672, 6.104, 13.263], [-1.033, 7.227, 14.691], [-4.502, 14.0, 14.923], [-4.062, 8.259, 15.321], [-1.398, 2.009, 15.331], [-7.657, 8.291, 15.308], [-0.17, 10.277, 15.26], [-6.065, 10.875, 15.46], [-2.726, 4.854, 15.387], [1.985, 7.838, 15.512], [0.527, 4.543, 15.397], [-1.341, 14.158, 15.616], [-2.812, 11.343, 15.791], [-3.202, 6.581, 17.977], [-1.22, 3.957, 17.961], [-8.086, 10.136, 17.814], [-6.118, 7.507, 17.876], [-0.214, 12.301, 17.844], [1.604, 9.762, 18.003], [-5.065, 15.853, 17.865], [-3.234, 13.31, 17.928], [-1.676, 9.342, 17.909], [0.127, 6.806, 17.755], [-6.376, 12.975, 17.736], [-4.661, 10.169, 17.998], [-2.705, 4.636, 20.502], [-0.913, 2.04, 20.484], [-3.256, 16.691, 20.369], [-1.214, 14.083, 20.369], [0.103, 10.466, 20.499], [1.975, 7.863, 20.492], [-4.88, 13.908, 20.318], [-2.83, 11.174, 20.321], [-1.243, 7.495, 20.454], [0.591, 4.978, 20.377], [-6.254, 11.013, 20.369], [-4.195, 8.313, 20.515]]}, "structure_relaxed_in_r2scan": {"lattice_angstrom": [[4.336, 8.672, 0.0], [-8.672, 8.672, 0.0], [-3.626, 4.658, 38.18]], "species": ["Zr", "Zr", "Zr", "Zr", "Zr", "Zr", "Zr", "Zr", "Zr", "Zr", "Zr", "Zr", "Sb", "Ga", "Ga", "Zr", "Zr", "Zr", "Zr", "Zr", "Zr", "Zr", "Zr", "Zr", "Ga", "Ga", "Ga", "Zr", "Sb", "Zr", "Zr", "Sb", "Sb", "Zr", "Sb", "Sb", "Ga", "Ga", "Ga", "Ga", "Ga", "Ga", "Sb", "Sb", "Sb", "Sb", "Sb", "Sb", "Ga", "Ga", "Ga", "Ga", "Ga", "Ga", "Sb", "Sb", "Sb", "Sb", "Sb", "Sb", "Ga", "Ga", "Ga", "Ga", "Ga", "Ga", "Sb", "Sb", "Sb", "Sb", "Sb", "Sb", "Ga", "Ga", "Ga", "Ga", "Ga", "Ga", "Sb", "Sb", "Sb", "Sb", "Sb", "Sb", "Ga", "Ga", "Ga", "Ga", "Ga", "Ga", "Sb", "Sb", "Sb", "Sb", "Sb", "Sb", "Ga", "Ga", "Ga", "Ga", "Ga", "Ga", "Sb", "Sb", "Sb", "Sb", "Sb", "Sb", "Ga", "Ga", "Ga", "Zr", "Sb", "Zr", "Zr", "Zr", "Ga", "Zr", "Sb", "Ga", "Zr", "Zr", "Zr", "Zr", "Zr", "Zr", "Zr", "Sb", "Sb", "Sb", "Ga", "Sb", "Zr", "Zr", "Zr", "Zr", "Zr", "Zr", "Zr", "Zr", "Zr", "Zr", "Zr", "Zr", "Zr", "Zr", "Zr", "Zr", "Zr", "Zr", "Zr", "Zr", "Zr", "Zr", "Zr", "Zr", "Zr", "Zr", "Zr", "Zr", "Zr", "Zr", "Zr", "Zr", "Zr", "Zr", "Zr", "Zr"], "cartesian_positions_angstrom": [[0.506, 8.688, -15.531], [-4.269, 5.263, -15.4], [1.914, 11.464, -15.377], [-1.32, 11.142, -15.287], [-2.864, 8.324, -15.299], [-1.09, 5.781, -15.326], [-6.117, 8.159, -15.132], [1.8, 4.777, -15.272], [-3.378, 14.0, -15.045], [3.478, 7.627, -15.139], [-4.664, 10.96, -14.959], [0.482, 1.936, -15.169], [0.863, 6.881, -13.281], [-5.484, 6.082, -13.113], [-2.745, 6.326, -13.032], [2.706, 9.502, -12.945], [-2.633, 12.286, -12.753], [-0.326, 4.085, -12.776], [-4.377, 8.702, -12.588], [-1.004, 9.181, -12.742], [0.739, 12.156, -12.602], [-6.585, 10.869, -12.487], [-7.652, 7.638, -12.447], [-5.437, 14.114, -12.428], [1.042, 9.846, -10.733], [2.925, 7.881, -10.638], [-1.202, 11.47, -10.542], [-4.654, 6.0, -10.478], [-3.157, 13.971, -10.417], [0.272, 6.924, -10.388], [-0.419, 1.963, -10.324], [-1.926, 4.727, -10.337], [-2.499, 8.245, -10.285], [-4.08, 11.06, -10.206], [1.768, 4.141, -10.243], [-6.324, 8.956, -10.157], [-0.095, 12.771, -8.594], [-0.071, 8.932, -8.604], [-4.42, 17.18, -8.549], [-4.781, 13.126, -8.406], [-4.318, 8.709, -8.332], [-0.171, 4.248, -8.314], [-0.031, 2.009, -6.903], [0.032, 6.538, -6.994], [0.004, 10.845, -6.839], [-4.372, 6.446, -6.974], [-4.298, 10.94, -6.889], [-4.36, 15.19, -6.864], [-2.168, 15.176, -5.366], [-6.504, 10.84, -5.366], [2.168, 6.504, -5.366], [2.168, 10.84, -5.366], [-2.168, 6.504, -5.366], [-2.168, 10.84, -5.366], [-6.504, 8.672, -3.833], [-6.504, 13.008, -3.833], [2.168, 8.672, -3.833], [-2.168, 4.336, -3.833], [-2.168, 8.672, -3.833], [-2.168, 13.008, -3.833], [0.0, 13.008, -2.3], [-4.336, 8.672, -2.3], [-4.336, 13.008, -2.3], [4.336, 8.672, -2.3], [0.0, 4.336, -2.3], [0.0, 8.672, -2.3], [-4.336, 6.504, -0.766], [-4.336, 10.84, -0.766], [-4.336, 15.176, -0.766], [0.0, 2.168, -0.766], [0.0, 6.504, -0.766], [0.0, 10.84, -0.766], [2.168, 10.84, 0.766], [-2.168, 6.504, 0.766], [-2.168, 10.84, 0.766], [-2.168, 15.176, 0.766], [-6.504, 10.84, 0.766], [2.168, 6.504, 0.766], [-2.168, 4.336, 2.3], [-2.168, 8.672, 2.3], [-2.168, 13.008, 2.3], [-6.504, 8.672, 2.3], [-6.504, 13.008, 2.3], [2.168, 8.672, 2.3], [4.336, 8.672, 3.833], [0.0, 4.336, 3.833], [0.0, 8.672, 3.833], [0.0, 13.008, 3.833], [-4.336, 8.672, 3.833], [-4.336, 13.008, 3.833], [0.0, 2.168, 5.366], [0.0, 6.504, 5.366], [0.0, 10.84, 5.366], [-4.336, 6.504, 5.366], [-4.336, 10.84, 5.366], [-4.336, 15.176, 5.366], [-2.185, 15.127, 6.789], [-6.512, 10.868, 6.863], [2.198, 6.454, 7.125], [2.154, 10.896, 6.913], [-2.149, 6.634, 6.935], [-2.169, 10.816, 6.86], [-2.039, 13.037, 8.375], [-6.73, 8.614, 8.226], [1.434, 8.852, 8.547], [-1.666, 8.823, 8.525], [-2.152, 4.393, 8.514], [-5.954, 12.65, 8.738], [0.117, 4.1, 9.86], [-4.326, 17.288, 9.958], [-0.011, 13.134, 10.263], [-3.585, 11.494, 10.373], [-4.071, 8.544, 10.362], [1.961, 6.567, 10.286], [-6.351, 6.649, 10.362], [-1.784, 1.964, 10.675], [-0.612, 10.586, 10.758], [-6.476, 12.386, 11.624], [-1.072, 7.174, 11.417], [-4.063, 13.94, 11.663], [-4.739, 16.537, 12.517], [-3.72, 6.416, 12.646], [-5.762, 9.081, 12.589], [-0.68, 4.588, 12.551], [-1.557, 12.508, 12.823], [0.818, 9.009, 12.683], [-2.335, 9.421, 12.827], [0.512, 1.922, 13.151], [-3.078, 3.221, 13.073], [-4.269, 11.505, 13.287], [-2.316, 15.22, 13.23], [1.706, 6.154, 13.244], [-1.039, 7.25, 14.661], [-4.483, 13.986, 14.991], [-4.035, 8.333, 15.361], [-1.338, 1.996, 15.339], [-7.651, 8.264, 15.296], [-0.144, 10.273, 15.267], [-6.096, 10.887, 15.466], [-2.656, 4.847, 15.452], [1.978, 7.848, 15.497], [0.55, 4.603, 15.394], [-1.278, 14.175, 15.619], [-2.741, 11.374, 15.769], [-3.206, 6.532, 18.016], [-1.147, 3.904, 17.948], [-8.132, 10.121, 17.796], [-6.042, 7.558, 17.865], [-0.185, 12.296, 17.894], [1.619, 9.74, 17.989], [-5.063, 15.823, 17.823], [-3.167, 13.337, 17.92], [-1.696, 9.353, 17.949], [0.096, 6.791, 17.724], [-6.386, 12.999, 17.719], [-4.593, 10.264, 17.95], [-2.665, 4.605, 20.488], [-0.895, 2.001, 20.492], [-3.32, 16.708, 20.315], [-1.104, 14.192, 20.379], [0.126, 10.445, 20.51], [1.976, 7.811, 20.475], [-4.859, 13.88, 20.299], [-2.856, 11.27, 20.344], [-1.214, 7.471, 20.468], [0.614, 4.954, 20.399], [-6.304, 10.974, 20.319], [-4.118, 8.427, 20.426]]}}, {"contact_face": "(10-11)", "contact_strains_percent": [2.2, -3.4], "area_angstrom2": 56.4, "formula": "Ga24Sb25Zr36", "electron_barrier_eV": 0.38, "hole_barrier_eV": 0.16, "interface_energy_J_per_m2": -0.65, "rough_electron_barriers_at_the_semiconductors_upper_and_lower_faces_from_the_field_in_its_middle_eV": [0.57, 0.19], "depth_of_the_deepest_atom_whose_bonding_differs_from_the_bulks_angstrom": 4.6, "k_mesh": [6, 4, 1], "largest_force_eV_per_angstrom": 0.081, "relaxation_settled": true, "thickest_mixed_layer_angstrom": 2.9, "contact_atoms": 36, "contact_atoms_over_3.6_angstrom_from_the_semiconductors": 14, "structure_from_the_learned_potential": {"lattice_angstrom": [[4.336, 4.336, 0.0], [-8.672, 4.336, 0.0], [4.103, 0.733, 38.635]], "species": ["Zr", "Zr", "Zr", "Zr", "Zr", "Zr", "Sb", "Ga", "Zr", "Zr", "Zr", "Zr", "Zr", "Ga", "Sb", "Sb", "Sb", "Zr", "Ga", "Ga", "Ga", "Sb", "Sb", "Sb", "Ga", "Ga", "Ga", "Sb", "Sb", "Sb", "Ga", "Ga", "Ga", "Sb", "Sb", "Sb", "Ga", "Ga", "Ga", "Sb", "Sb", "Sb", "Ga", "Ga", "Ga", "Sb", "Sb", "Sb", "Ga", "Ga", "Ga", "Sb", "Sb", "Sb", "Ga", "Sb", "Ga", "Ga", "Zr", "Sb", "Zr", "Zr", "Zr", "Sb", "Zr", "Zr", "Ga", "Zr", "Zr", "Zr", "Zr", "Zr", "Zr", "Zr", "Zr", "Zr", "Zr", "Zr", "Zr", "Zr", "Zr", "Zr", "Zr", "Zr", "Zr"], "cartesian_positions_angstrom": [[-3.38, 2.961, -15.557], [-0.368, 1.534, -15.51], [-6.19, 4.491, -15.366], [-3.541, 6.325, -15.169], [2.342, 3.286, -15.059], [-0.67, 4.645, -14.789], [-3.045, 4.428, -12.985], [0.379, 2.712, -12.947], [-2.309, 1.447, -12.96], [-8.251, 4.198, -12.757], [-1.225, 7.011, -12.711], [-5.612, 5.977, -12.476], [-0.604, 4.634, -11.193], [-3.2, 6.105, -10.72], [2.55, 3.86, -10.596], [-2.868, 2.439, -10.202], [-6.419, 4.281, -10.169], [0.1, 2.014, -10.091], [-4.113, 4.462, -8.768], [-0.138, 4.496, -8.492], [-4.326, 8.518, -8.426], [-4.331, 6.408, -6.91], [0.019, 2.229, -6.941], [-0.004, 6.625, -6.895], [-2.168, 2.168, -5.366], [-2.168, 6.504, -5.366], [2.168, 2.168, -5.366], [-2.168, 4.336, -3.833], [-6.504, 4.336, -3.833], [2.168, 4.336, -3.833], [4.336, 4.336, -2.3], [0.0, 4.336, -2.3], [-4.336, 4.336, -2.3], [0.0, 2.168, -0.766], [0.0, 6.504, -0.766], [-4.336, 6.504, -0.766], [-2.168, 6.504, 0.766], [2.168, 2.168, 0.766], [-2.168, 2.168, 0.766], [-6.504, 4.336, 2.3], [2.168, 4.336, 2.3], [-2.168, 4.336, 2.3], [0.0, 4.336, 3.833], [-4.336, 4.336, 3.833], [0.0, 0.0, 3.833], [0.0, 6.504, 5.366], [-4.336, 6.504, 5.366], [0.0, 2.168, 5.366], [2.146, 2.194, 6.922], [-2.162, 2.118, 6.956], [-2.171, 6.545, 6.92], [-1.855, 4.341, 8.382], [2.798, 4.28, 8.442], [-7.04, 4.368, 8.452], [-4.279, 4.646, 9.287], [-4.4, 2.189, 10.948], [2.535, 3.791, 11.093], [-3.666, 6.882, 11.115], [-6.143, 4.83, 11.242], [-0.131, 2.129, 11.354], [-2.306, 4.274, 11.376], [-2.565, 1.405, 13.253], [-8.429, 4.291, 13.478], [-4.124, 5.405, 13.496], [-1.395, 6.838, 13.543], [1.945, 2.62, 13.565], [-0.733, 3.843, 13.644], [-2.936, 3.62, 15.499], [-6.11, 4.929, 15.76], [-0.18, 2.099, 15.879], [-0.153, 5.283, 15.986], [-3.362, 6.698, 16.112], [2.573, 3.844, 16.233], [-2.29, 1.747, 18.275], [-5.12, 3.192, 18.093], [-8.082, 4.589, 18.309], [0.481, 3.383, 18.677], [-2.353, 4.831, 18.475], [-5.355, 6.242, 18.64], [-0.08, 5.64, 20.7], [-2.833, 7.072, 20.657], [2.859, 4.16, 20.781], [-1.653, 2.932, 21.116], [-4.42, 4.411, 20.966], [1.252, 1.442, 21.15]]}, "structure_relaxed_in_r2scan": {"lattice_angstrom": [[4.336, 4.336, 0.0], [-8.672, 4.336, 0.0], [4.21, 0.794, 38.648]], "species": ["Zr", "Zr", "Zr", "Zr", "Zr", "Zr", "Sb", "Ga", "Zr", "Zr", "Zr", "Zr", "Zr", "Ga", "Sb", "Sb", "Sb", "Zr", "Ga", "Ga", "Ga", "Sb", "Sb", "Sb", "Ga", "Ga", "Ga", "Sb", "Sb", "Sb", "Ga", "Ga", "Ga", "Sb", "Sb", "Sb", "Ga", "Ga", "Ga", "Sb", "Sb", "Sb", "Ga", "Ga", "Ga", "Sb", "Sb", "Sb", "Ga", "Ga", "Ga", "Sb", "Sb", "Sb", "Ga", "Sb", "Ga", "Ga", "Zr", "Sb", "Zr", "Zr", "Zr", "Sb", "Zr", "Zr", "Ga", "Zr", "Zr", "Zr", "Zr", "Zr", "Zr", "Zr", "Zr", "Zr", "Zr", "Zr", "Zr", "Zr", "Zr", "Zr", "Zr", "Zr", "Zr"], "cartesian_positions_angstrom": [[-3.418, 2.921, -15.572], [-0.383, 1.532, -15.525], [-6.195, 4.506, -15.361], [-3.531, 6.314, -15.183], [2.3, 3.326, -15.084], [-0.724, 4.605, -14.785], [-3.117, 4.439, -12.999], [0.336, 2.691, -12.974], [-2.336, 1.449, -12.958], [-8.233, 4.191, -12.718], [-1.269, 7.023, -12.707], [-5.688, 6.054, -12.387], [-0.587, 4.654, -11.223], [-3.226, 6.132, -10.722], [2.533, 3.947, -10.555], [-2.835, 2.472, -10.204], [-6.397, 4.287, -10.138], [0.101, 2.058, -10.106], [-4.096, 4.456, -8.753], [-0.098, 4.482, -8.489], [-4.291, 8.56, -8.406], [-4.332, 6.428, -6.912], [0.013, 2.236, -6.932], [-0.002, 6.62, -6.902], [-2.168, 2.168, -5.366], [-2.168, 6.504, -5.366], [2.168, 2.168, -5.366], [-2.168, 4.336, -3.833], [-6.504, 4.336, -3.833], [2.168, 4.336, -3.833], [4.336, 4.336, -2.3], [0.0, 4.336, -2.3], [-4.336, 4.336, -2.3], [0.0, 2.168, -0.766], [0.0, 6.504, -0.766], [-4.336, 6.504, -0.766], [-2.168, 6.504, 0.766], [2.168, 2.168, 0.766], [-2.168, 2.168, 0.766], [-6.504, 4.336, 2.3], [2.168, 4.336, 2.3], [-2.168, 4.336, 2.3], [0.0, 4.336, 3.833], [-4.336, 4.336, 3.833], [0.0, 0.0, 3.833], [0.0, 6.504, 5.366], [-4.336, 6.504, 5.366], [0.0, 2.168, 5.366], [2.15, 2.177, 6.926], [-2.163, 2.135, 6.942], [-2.175, 6.555, 6.891], [-1.915, 4.364, 8.377], [2.799, 4.294, 8.421], [-7.088, 4.351, 8.429], [-4.327, 4.594, 9.322], [-4.351, 2.189, 11.04], [2.426, 3.914, 11.088], [-3.947, 6.806, 11.076], [-6.238, 4.626, 11.233], [-0.123, 2.081, 11.322], [-2.211, 4.369, 11.36], [-2.52, 1.392, 13.329], [-8.384, 4.239, 13.439], [-4.118, 5.351, 13.483], [-1.366, 6.768, 13.639], [1.956, 2.591, 13.533], [-0.764, 3.826, 13.662], [-2.941, 3.616, 15.536], [-6.066, 4.972, 15.784], [-0.142, 2.101, 15.89], [-0.125, 5.265, 16.02], [-3.337, 6.75, 16.09], [2.579, 3.802, 16.29], [-2.237, 1.777, 18.279], [-5.124, 3.19, 18.118], [-8.02, 4.623, 18.313], [0.568, 3.417, 18.703], [-2.313, 4.869, 18.501], [-5.25, 6.266, 18.655], [-0.025, 5.657, 20.735], [-2.781, 7.1, 20.702], [2.938, 4.213, 20.81], [-1.581, 2.985, 21.146], [-4.323, 4.44, 20.993], [1.386, 1.491, 21.121]]}}, {"contact_face": "(10-10)", "contact_strains_percent": [-0.9, -5.5], "area_angstrom2": 94.0, "formula": "Ga36Sb41Zr60", "electron_barrier_eV": 0.4, "hole_barrier_eV": 0.14, "interface_energy_J_per_m2": -0.79, "depth_of_the_deepest_atom_whose_bonding_differs_from_the_bulks_angstrom": 4.6, "k_mesh": [4, 2, 1], "largest_force_eV_per_angstrom": 0.03, "relaxation_settled": true, "thickest_mixed_layer_angstrom": 3.2, "contact_atoms": 60, "contact_atoms_over_3.6_angstrom_from_the_semiconductors": 25, "structure_from_the_learned_potential": {"lattice_angstrom": [[4.336, 4.336, 0.0], [-13.008, 8.672, 0.0], [-0.769, 3.175, 37.386]], "species": ["Zr", "Zr", "Zr", "Zr", "Zr", "Zr", "Zr", "Sb", "Zr", "Zr", "Zr", "Zr", "Sb", "Zr", "Zr", "Zr", "Zr", "Zr", "Sb", "Sb", "Sb", "Ga", "Zr", "Zr", "Ga", "Ga", "Ga", "Ga", "Ga", "Sb", "Sb", "Sb", "Sb", "Sb", "Ga", "Ga", "Ga", "Ga", "Ga", "Sb", "Sb", "Sb", "Sb", "Sb", "Ga", "Ga", "Ga", "Ga", "Ga", "Sb", "Sb", "Sb", "Sb", "Sb", "Ga", "Ga", "Ga", "Ga", "Ga", "Sb", "Sb", "Sb", "Sb", "Sb", "Ga", "Ga", "Ga", "Ga", "Ga", "Sb", "Sb", "Sb", "Sb", "Sb", "Ga", "Ga", "Ga", "Ga", "Ga", "Sb", "Sb", "Sb", "Sb", "Sb", "Ga", "Ga", "Ga", "Ga", "Ga", "Zr", "Zr", "Zr", "Sb", "Sb", "Sb", "Zr", "Zr", "Zr", "Sb", "Sb", "Sb", "Zr", "Zr", "Zr", "Zr", "Zr", "Zr", "Zr", "Zr", "Zr", "Zr", "Zr", "Zr", "Zr", "Zr", "Zr", "Zr", "Zr", "Zr", "Zr", "Zr", "Zr", "Zr", "Zr", "Zr", "Zr", "Zr", "Zr", "Zr", "Zr", "Zr", "Zr", "Zr", "Zr", "Zr", "Zr", "Zr"], "cartesian_positions_angstrom": [[-7.471, 10.414, -14.328], [-6.126, 4.802, -14.545], [1.644, 5.618, -14.348], [-0.438, 3.325, -14.32], [-3.983, 6.952, -14.144], [-9.703, 8.298, -14.251], [3.647, 3.726, -13.048], [1.484, 1.526, -12.914], [-1.351, 5.986, -12.724], [-3.569, 3.925, -12.728], [-4.872, 9.752, -12.683], [-6.844, 7.382, -12.68], [-2.182, 8.698, -11.651], [0.872, 4.359, -11.341], [-1.209, 2.071, -11.383], [-8.765, 9.685, -11.384], [-10.987, 7.659, -11.07], [-4.349, 6.583, -10.702], [-2.141, 4.612, -10.108], [-6.147, 9.005, -10.075], [3.493, 3.685, -10.107], [1.462, 1.779, -10.09], [-7.998, 6.541, -9.816], [-0.171, 6.983, -9.838], [-5.828, 4.849, -8.849], [0.35, 4.367, -8.547], [-9.678, 8.708, -8.658], [-3.973, 8.676, -8.125], [-12.184, 8.53, -8.034], [0.037, 2.205, -6.931], [-8.669, 6.696, -6.88], [-8.696, 10.626, -6.888], [-0.013, 6.643, -6.938], [-4.347, 6.411, -6.946], [-6.504, 10.84, -5.366], [-2.168, 6.504, -5.366], [-6.504, 6.504, -5.366], [2.168, 2.168, -5.366], [-2.168, 2.168, -5.366], [-10.84, 8.672, -3.833], [-2.168, 8.672, -3.833], [-6.504, 8.672, -3.833], [2.168, 4.336, -3.833], [-2.168, 4.336, -3.833], [-4.336, 8.672, -2.3], [0.0, 4.336, -2.3], [-4.336, 4.336, -2.3], [-8.672, 8.672, -2.3], [4.336, 4.336, -2.3], [-8.672, 6.504, -0.766], [0.0, 6.504, -0.766], [-4.336, 6.504, -0.766], [-8.672, 10.84, -0.766], [0.0, 2.168, -0.766], [-2.168, 6.504, 0.766], [2.168, 2.168, 0.766], [-2.168, 2.168, 0.766], [-6.504, 6.504, 0.766], [-6.504, 10.84, 0.766], [-2.168, 8.672, 2.3], [2.168, 4.336, 2.3], [-2.168, 4.336, 2.3], [-6.504, 8.672, 2.3], [-10.84, 8.672, 2.3], [0.0, 4.336, 3.833], [-8.672, 8.672, 3.833], [4.336, 4.336, 3.833], [-4.336, 4.336, 3.833], [-4.336, 8.672, 3.833], [0.0, 6.504, 5.366], [-8.672, 10.84, 5.366], [0.0, 2.168, 5.366], [-4.336, 6.504, 5.366], [-8.672, 6.504, 5.366], [2.182, 2.197, 6.978], [-6.534, 6.447, 6.871], [-6.507, 10.869, 6.969], [-2.173, 2.096, 6.867], [-2.142, 6.501, 6.877], [-2.099, 4.291, 8.362], [-2.409, 8.631, 8.401], [-6.267, 8.564, 8.436], [2.334, 4.427, 8.539], [-11.076, 8.697, 8.587], [-4.496, 4.851, 9.544], [-8.68, 8.709, 9.669], [0.128, 4.241, 9.989], [-4.173, 7.348, 10.234], [-8.094, 10.975, 10.784], [-0.163, 0.589, 10.924], [-2.388, 4.846, 11.374], [-6.452, 8.68, 11.435], [2.156, 2.404, 11.528], [-8.638, 6.456, 11.517], [-0.445, 7.135, 11.516], [-2.773, 8.589, 12.5], [0.637, 4.665, 12.735], [-10.82, 7.9, 12.76], [-1.414, 2.42, 13.137], [-4.807, 6.473, 13.231], [-8.296, 9.861, 13.455], [3.539, 3.866, 14.007], [-1.751, 6.137, 14.206], [-3.825, 3.784, 14.144], [-7.512, 7.244, 14.248], [-5.296, 9.485, 14.256], [1.257, 1.755, 14.319], [1.675, 5.697, 15.768], [-6.239, 4.91, 15.731], [-0.56, 3.645, 15.854], [-9.791, 8.654, 15.882], [-4.089, 7.182, 16.025], [-7.585, 10.885, 16.061], [0.254, 0.742, 17.153], [-3.358, 4.299, 17.109], [-6.883, 7.959, 17.185], [2.448, 2.862, 17.097], [-1.146, 6.474, 17.185], [-4.676, 10.165, 17.132], [-1.518, 2.56, 18.808], [-5.08, 6.142, 18.838], [-8.697, 9.797, 18.857], [0.694, 4.704, 18.801], [-2.884, 8.35, 18.814], [-10.851, 7.65, 18.843], [1.413, 1.828, 20.063], [-2.206, 5.449, 20.09], [-5.76, 9.097, 20.031], [3.587, 3.978, 20.102], [-4.379, 3.264, 20.073], [-7.977, 6.9, 20.068], [-0.432, 3.579, 21.658], [-4.031, 7.29, 21.683], [-7.58, 10.822, 21.701], [1.762, 5.785, 21.67], [-6.241, 5.081, 21.682], [-9.774, 8.671, 21.714]]}, "structure_relaxed_in_r2scan": {"lattice_angstrom": [[4.336, 4.336, 0.0], [-13.008, 8.672, 0.0], [-0.771, 3.19, 37.363]], "species": ["Zr", "Zr", "Zr", "Zr", "Zr", "Zr", "Zr", "Sb", "Zr", "Zr", "Zr", "Zr", "Sb", "Zr", "Zr", "Zr", "Zr", "Zr", "Sb", "Sb", "Sb", "Ga", "Zr", "Zr", "Ga", "Ga", "Ga", "Ga", "Ga", "Sb", "Sb", "Sb", "Sb", "Sb", "Ga", "Ga", "Ga", "Ga", "Ga", "Sb", "Sb", "Sb", "Sb", "Sb", "Ga", "Ga", "Ga", "Ga", "Ga", "Sb", "Sb", "Sb", "Sb", "Sb", "Ga", "Ga", "Ga", "Ga", "Ga", "Sb", "Sb", "Sb", "Sb", "Sb", "Ga", "Ga", "Ga", "Ga", "Ga", "Sb", "Sb", "Sb", "Sb", "Sb", "Ga", "Ga", "Ga", "Ga", "Ga", "Sb", "Sb", "Sb", "Sb", "Sb", "Ga", "Ga", "Ga", "Ga", "Ga", "Zr", "Zr", "Zr", "Sb", "Sb", "Sb", "Zr", "Zr", "Zr", "Sb", "Sb", "Sb", "Zr", "Zr", "Zr", "Zr", "Zr", "Zr", "Zr", "Zr", "Zr", "Zr", "Zr", "Zr", "Zr", "Zr", "Zr", "Zr", "Zr", "Zr", "Zr", "Zr", "Zr", "Zr", "Zr", "Zr", "Zr", "Zr", "Zr", "Zr", "Zr", "Zr", "Zr", "Zr", "Zr", "Zr", "Zr", "Zr"], "cartesian_positions_angstrom": [[-7.472, 10.367, -14.308], [-6.206, 4.745, -14.621], [1.612, 5.57, -14.384], [-0.504, 3.34, -14.35], [-4.047, 6.904, -14.193], [-9.69, 8.25, -14.328], [3.666, 3.716, -13.13], [1.496, 1.549, -13.032], [-1.344, 6.008, -12.724], [-3.567, 3.935, -12.776], [-4.839, 9.664, -12.726], [-6.94, 7.394, -12.688], [-2.115, 8.779, -11.638], [0.855, 4.317, -11.281], [-1.299, 2.077, -11.421], [-8.771, 9.668, -11.342], [-10.889, 7.523, -11.263], [-4.304, 6.668, -10.528], [-2.156, 4.631, -10.14], [-6.163, 9.011, -10.093], [3.591, 3.73, -10.181], [1.434, 1.684, -10.175], [-7.955, 6.534, -9.822], [-0.172, 6.994, -9.857], [-5.75, 4.888, -8.789], [0.333, 4.351, -8.51], [-9.744, 8.672, -8.695], [-3.89, 8.648, -8.158], [-12.191, 8.544, -7.971], [0.013, 2.219, -6.896], [-8.673, 6.665, -6.898], [-8.712, 10.594, -6.908], [-0.012, 6.646, -6.943], [-4.333, 6.421, -6.94], [-6.504, 10.84, -5.366], [-2.168, 6.504, -5.366], [-6.504, 6.504, -5.366], [2.168, 2.168, -5.366], [-2.168, 2.168, -5.366], [-10.84, 8.672, -3.833], [-2.168, 8.672, -3.833], [-6.504, 8.672, -3.833], [2.168, 4.336, -3.833], [-2.168, 4.336, -3.833], [-4.336, 8.672, -2.3], [0.0, 4.336, -2.3], [-4.336, 4.336, -2.3], [-8.672, 8.672, -2.3], [4.336, 4.336, -2.3], [-8.672, 6.504, -0.766], [0.0, 6.504, -0.766], [-4.336, 6.504, -0.766], [-8.672, 10.84, -0.766], [0.0, 2.168, -0.766], [-2.168, 6.504, 0.766], [2.168, 2.168, 0.766], [-2.168, 2.168, 0.766], [-6.504, 6.504, 0.766], [-6.504, 10.84, 0.766], [-2.168, 8.672, 2.3], [2.168, 4.336, 2.3], [-2.168, 4.336, 2.3], [-6.504, 8.672, 2.3], [-10.84, 8.672, 2.3], [0.0, 4.336, 3.833], [-8.672, 8.672, 3.833], [4.336, 4.336, 3.833], [-4.336, 4.336, 3.833], [-4.336, 8.672, 3.833], [0.0, 6.504, 5.366], [-8.672, 10.84, 5.366], [0.0, 2.168, 5.366], [-4.336, 6.504, 5.366], [-8.672, 6.504, 5.366], [2.167, 2.199, 6.98], [-6.53, 6.484, 6.846], [-6.494, 10.884, 6.967], [-2.17, 2.085, 6.887], [-2.142, 6.513, 6.848], [-2.138, 4.322, 8.327], [-2.396, 8.651, 8.355], [-6.25, 8.561, 8.444], [2.271, 4.412, 8.592], [-11.067, 8.704, 8.592], [-4.507, 4.893, 9.524], [-8.671, 8.698, 9.701], [-0.0, 4.387, 9.979], [-4.075, 7.404, 10.167], [-8.12, 10.894, 10.9], [-0.117, 0.493, 10.928], [-2.506, 4.94, 11.407], [-6.419, 8.573, 11.477], [2.085, 2.318, 11.618], [-8.684, 6.43, 11.483], [-0.466, 7.153, 11.506], [-2.777, 8.63, 12.498], [0.473, 4.601, 12.723], [-10.761, 7.997, 12.796], [-1.486, 2.238, 13.051], [-4.786, 6.447, 13.216], [-8.193, 9.828, 13.495], [3.417, 3.659, 14.025], [-1.718, 6.228, 14.199], [-3.742, 3.79, 14.098], [-7.525, 7.173, 14.221], [-5.25, 9.428, 14.253], [1.079, 1.616, 14.408], [1.607, 5.647, 15.728], [-6.233, 4.885, 15.813], [-0.636, 3.613, 15.828], [-9.794, 8.687, 15.911], [-4.093, 7.144, 16.084], [-7.536, 10.883, 16.097], [0.23, 0.714, 17.146], [-3.38, 4.272, 17.109], [-6.85, 7.942, 17.163], [2.404, 2.846, 17.072], [-1.172, 6.446, 17.147], [-4.617, 10.132, 17.096], [-1.569, 2.51, 18.777], [-5.144, 6.097, 18.88], [-8.726, 9.774, 18.845], [0.627, 4.671, 18.804], [-2.958, 8.292, 18.902], [-10.864, 7.627, 18.87], [1.341, 1.781, 19.979], [-2.268, 5.395, 20.047], [-5.817, 9.078, 19.907], [3.532, 3.952, 19.987], [-4.439, 3.231, 20.024], [-7.996, 6.871, 19.924], [-0.431, 3.576, 21.546], [-4.102, 7.263, 21.659], [-7.603, 10.83, 21.69], [1.757, 5.784, 21.55], [-6.3, 5.053, 21.676], [-9.791, 8.657, 21.653]]}}], "notes_on_the_results": {"notes": ["in cells 1 and 4 the two interfaces together are rich in the semiconductor's anions, as the search could choose among a face's endings and add atoms; a real contact with fewer to draw on could have another barrier", "at electron barriers under 0.20 eV the Fermi level is inside r²SCAN's own conduction band, whose electrons may hold the barrier up", "in all of its cells the two crystals have mixed, so the interface isn't abrupt: the barrier there is that of the mixed layer found, and not of the contact's own crystal and face, and the interface energy includes the heat of that reaction, as far as this thin cell and short search let it go", "the search could add or remove atoms at the chemical potentials given, as if from a reservoir, and the interface energy includes what that gained; had the two crystals been their only source, with pure elements left over, the same cells would give −0.71 J/m², or less if those elements reacted in turn", "the calculated gap is 0.2 to 0.4 eV narrower than the measured one"]}, "run_times": ["structure search with the learned potential PET-MAD, 5 runs (85 to 168 atoms): 446 to 929 s each on 16 vCPUs (AMD EPYC, Intel Xeon).", "r²SCAN relaxation in our DFT code, 3 runs (85 to 137 atoms): 109 to 304 s each on 16 vCPUs (AMD EPYC).", "r²SCAN single point in our DFT code (132 atoms): 459 s on 60 vCPUs (Intel Xeon).", "r²SCAN relaxation in our DFT code (168 atoms): 212 s on 60 vCPUs (Intel Xeon).", "r²SCAN single point in our DFT code (168 atoms): 212 s on 60 vCPUs (Intel Xeon).", "r²SCAN single point in our DFT code, 2 runs (85 to 137 atoms): 159 to 353 s each on 16 vCPUs (AMD EPYC, Intel Xeon)."]}